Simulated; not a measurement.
{"formula": "K2ScCl5", "space_group": "Pnma", "property": "Bader charges", "method": {"name": "r²SCAN+rVV10, with Bader's analysis of the density", "program": "our DFT code", "known_error": "In our tests on over 100 crystals, our DFT code's and VASP's mean charges of an element differed by 0.01 e in the median, and by about 0.3 e at most, in perchlorates, where our DFT code's match a calculation with all the electrons."}, "notes": ["A Bader charge is not an oxidation state: in a salt it's usually smaller, and in an alloy it also counts how the atoms share the space.", "Our own script averages the atoms' charges, and gives any maximum of the density on a bond between two like atoms of a non-metal or metalloid to those atoms.", "The remaining notes are on the crystal's structure and ground state.", "The gap of a halide in r²SCAN+rVV10 is typically 25 to 35% too narrow, by our tests."], "values": {"mean_charges_e": {"K": 0.88, "Sc": 2.0, "Cl": -0.75}, "mean_basin_volumes_Å3": {"K": 21.9, "Sc": 9.5, "Cl": 32.3}}, "structure": {"cell": {"a": 8.888, "b": 6.958, "c": 13.932}, "sites": [["K", "4c", 0.0429, 0.25, 0.2019], ["K", "4c", 0.3173, 0.25, 0.9134], ["Sc", "4c", 0.306, 0.25, 0.5604], ["Cl", "4a", 0, 0, 0], ["Cl", "4c", 0.2207, 0.25, 0.3895], ["Cl", "4c", 0.4554, 0.25, 0.7074], ["Cl", "8d", 0.1436, 0.5069, 0.6088]], "relaxed_in": "r²SCAN+rVV10", "starting_structure": "a calculated one from the Alexandria database"}, "ground_state": {"method": "r²SCAN+rVV10", "program": "our DFT code", "energy_above_hull_meV_per_atom": 11, "magnetic_order": "none"}, "run_times": {"this_property": ["Our DFT code, r²SCAN+rVV10 single point with Bader charges (32 atoms, 48 k-points): 42 s on 16 vCPUs (Intel Xeon)."]}}